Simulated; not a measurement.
{"formula": "CsRbCuP", "space_group": "P2_1/m", "property": "orbital make-up of the electronic states", "method": {"name": "r²SCAN+rVV10, with Löwdin's projections of the states", "program": "our DFT code", "known_error": "In our tests on 61 crystals, our DFT code and VASP agreed within 0.05 eV on a centre and 1 point on a share nine times in ten, but another choice of orbitals often changes a share by 10 to 60% of itself, and typically moves a centre by 0.1 eV, or by 0.3 for an early metal's d and 0.7 for a metal's p."}, "notes": ["Our DFT code projects the states on free atoms' orbitals, made orthogonal by Löwdin's method, and our own script averages over energy, so counts and shares are approximate.", "A shell's centre is the mean energy of the middle 80% of its filled states, over all its element's atoms, and its marks are the means around their 10% and 90% points. Its count includes its share of the bonds, so a formally empty shell has one too.", "Energies are from the valence-band top, and states are counted down to −12 eV, or −17 for Cs 5p, Rb 4p and P 3p. A shell may have gaps between its marks, so its centre is a mean and needn't be a level. Weight in a distant band can pull a mark far out, and the centre too.", "The shares of the highest filled and the lowest empty state are means over any states that are degenerate with them. Those within 0.3 eV can differ, since a flatter band nearby can outweigh that state.", "The empty d shell of Cs isn't projected on, so the other atoms' shares take in part of that weight.", "These states are calculated without spin–orbit coupling, which would split Cs 5p and Rb 4p."], "caution": "Some of these results are doubtful; see the notes after them.", "values": {"filled_shells": {"Cs 5p": {"electrons_per_atom": 5.9, "centre_eV": -10.18, "lower_mark_eV": -10.7, "upper_mark_eV": -9.7}, "Rb 4p": {"electrons_per_atom": 6.0, "centre_eV": -12.55, "lower_mark_eV": -12.7, "upper_mark_eV": -12.2}, "Cu 3d": {"electrons_per_atom": 9.8, "centre_eV": -2.28, "lower_mark_eV": -3.2, "upper_mark_eV": -1.4}, "P 3p": {"electrons_per_atom": 4.7, "centre_eV": -1.79, "lower_mark_eV": -3.7, "upper_mark_eV": -0.4}}, "shares_within_0.3_eV_of_the_valence_band_top_percent": {"P 3p": 60, "Cu 3d": 24, "the rest": 15}, "shares_within_0.3_eV_of_the_conduction_band_bottom_percent": {"P 3p": 6, "Cu 3d": 1, "the rest": 93}, "shares_of_the_highest_filled_state_percent": {"P 3p": 67, "Cu 3d": 23, "the rest": 10}, "shares_of_the_lowest_empty_state_percent": {"P 3p": 5, "the rest": 95}}, "structure": {"cell": {"a": 6.117, "b": 6.031, "c": 6.98, "beta": 110.74}, "sites": [["Cs", "2e", 0.443, 0.25, 0.8267], ["Rb", "2e", 0.7921, 0.25, 0.5091], ["Cu", "2a", 0, 0, 0], ["P", "2e", 0.1796, 0.25, 0.2371]], "relaxed_in": "r²SCAN+rVV10", "starting_structure": "a calculated one from the Open Quantum Materials Database"}, "ground_state": {"method": "r²SCAN+rVV10", "program": "our DFT code", "energy_above_hull_meV_per_atom": 0, "magnetic_order": "none"}, "notes_on_the_results": {"notes": ["The highest energy at which Cs 5p holds most of the states is −9.70 eV, with no empty range between that and the next filled states. The highest energy at which Rb 4p holds most of the states is −12.30 eV, and the next band begins 1.45 eV above that.", "The rest of the states lies in shells that aren't named, such as most elements' outer s, or in no orbital, as between the atoms. At the conduction-band bottom it is so large that the named shells are a poor description. Most metals' empty p shells aren't projected on, so their neighbours' counts and shares take in part of that weight.", "The remaining notes are on the crystal's structure and ground state.", "At its size, the gap in r²SCAN+rVV10 is typically 20 to 40% too narrow, by our tests, and can be under half the real one."]}, "run_times": {"this_property": ["Our DFT code, r²SCAN+rVV10 single point with density of states (8 atoms, 80 k-points, 810-point k-mesh for the density of states): 17 s on 16 vCPUs (AMD EPYC)."]}}